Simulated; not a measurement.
{"film": "amorphous InGaZnO₄ of low density (4.75 g/cm³)", "defect": "one added H", "method": "Plane-wave PAW DFT in VASP 6.6.1, with the potentials In_d, Ga_d_GW, Zn, O and H, at 450 eV, in a periodic amorphous cell of about 72 metal atoms, made self-consistent at the one k-point (¼, ¼, ¼). Each run begins with a rough one in PBEsol, which in a charged cell gives a BRMIX warning, as it starts from neutral atoms. Every run is a single point at a structure that r²SCAN relaxed in our DFT code, in a cell that a learned potential had quenched. A defect's structure is a minimum from a search about one site. It needn't be the lowest there, nor its charge the stable one. The cell has one defect for about 100 O, and a uniform background cancels any charge. Its O are matched to the perfect film's by the least movement, which also names any vacant site, and a distance from the defect is from the nearest of that site and its H. r²SCAN and LAK are meta-GGAs, and HSE06 is a screened hybrid. A quadrupole coupling, as NMR sees it, is C_Q = eQV_zz/h, where V_zz is the largest principal value in size of the electric field gradient at the nucleus, with the atoms at rest and no spin. η is that tensor's asymmetry, from 0 to 1, and near 1 the sign of C_Q means little. Q is 2.85783 for ²H, −25.58 for ¹⁷O, 772 for ¹¹⁵In, 107 for ⁷¹Ga and 122 for ⁶⁷Zn, in mb (Pyykkö, Mol. Phys. 116, 1328, 2018), the last good to 8%. The cores are frozen, so their polarisation is left out. The atoms described are any H, any hydroxyl's O, the nearest metal to any H on metal and, where electrons are trapped, the nearby metal or pair of metals whose spheres gain most s electrons in r²SCAN. Beside an H, those must also match the metals that hold the electrons in our DFT code. If that leaves no O or no metal, the most changed one is added, which is that within 4 Å whose 1s level the defect moves most, up or down. In, Ga and Zn count as bonded to O within 2.65, 2.35 and 2.5 Å, and to H within 2.45, 2.2 and 2.25, and H to O within 1.3.", "film's_making": "The film is modelled by 8 cubic, periodic and stoichiometric cells of 168 atoms, with no surface and no hydrogen of their own. A learned potential cooled each from a melt, at 10 K/ps from 1,900 to 700 K, in a swollen box that it then released, which left it less dense, with wider voids. r²SCAN relaxed the cells to zero pressure, though a cube keeps a shear stress of about 1 GPa, and aged them: it put a vacancy (neutral, and +2) or a proton at each O, or a hydride beside each metal atom, relaxed, undid that and relaxed again, and kept any form that was over 0.04 eV lower with no O–O or metal–metal bond. A wider search can still find lower ones. A sputtered or ALD film isn't made so, and its structure may differ.", "known_errors": "Against PySCF's r²SCAN with all electrons in 11 small molecules, the gradients at In, Ga and Zn were on average 10 to 12% too small with the usual potentials, and 2 to 4% with semicore ones, which free the next s and p shells. With either they were about 4% too small at O, and 3% too large at H. In four cells of amorphous InGaZnO₄, semicore potentials raised In's by 10%, Ga's by 9% and Zn's by 4%. No value here is corrected for that. In five defects' cells with the usual potentials, a cutoff of 600 eV or four k-points moved an element's in r²SCAN by under 1% on average. No larger cell was tried, and no second code has repeated a film.", "lab_check": "Against seven measured couplings of Zn, Ga and O in crystalline oxides and hydroxides, r²SCAN's median miss was 20%, which misses our bar of 15%, LAK's 20% and HSE06's 18%. r²SCAN's were 20 to 26% too small at three Ga, 43% at the one Zn, and up to 17% too large at three O. With semicore potentials, which we tried afterwards, its median miss was 18%. We found none at In or H, or in a film.", "series": "Quadrupole couplings: added H atoms in amorphous InGaZnO₄ of low density (4.75 g/cm³)", "cell": {"name": "cell 4, site 78", "atoms_with_no_defect": "In24 Ga24 Zn24 O96", "side_Å": 13.71, "film's_density_g/cm³": 4.75}, "charge": "−1", "hydrogen_is": "a hydroxyl", "atoms_within_4_Å_of_the_defect_or_described_below,_by_their_numbers_in_this_cell,_xyz_in_Å": "H 168: 0.00 0.00 0.00; O 78: 0.18 -0.67 0.68; Ga 33: 1.63 -1.80 0.02; Zn 59: 1.70 0.35 1.98; In 6: -1.84 -1.41 1.27; O 122: -1.88 -1.75 -0.78; O 77: 2.81 -0.48 0.63; Ga 46: -1.83 2.30 -0.35; O 157: -0.59 2.37 -1.69; O 136: 0.33 1.52 2.53; O 140: 2.04 2.27 -0.26; O 81: 1.67 -1.93 -1.76; Ga 38: -1.42 1.94 2.01; Ga 36: 3.07 0.82 -0.68; O 88: -3.11 0.93 -0.61; O 117: -2.33 0.27 2.38; Zn 52: -2.73 -0.42 -1.91; O 144: 1.34 -3.30 0.99; Zn 68: 0.93 3.57 -1.37; Ga 32: 2.07 -0.77 -3.26; O 92: -1.77 0.34 -3.54; O 86: -0.98 -2.56 2.90", "about_this_form": ["Its H is bonded as at charge +1, and metals nearby trap the two further electrons. Except in Ga-rich films with no In, such forms nearly always lie over their site's form at +1 in HSE06, even with the Fermi level at the conduction edge.", "The film doesn't go back once this defect is undone, so its changes include a lasting rearrangement."], "nuclei": [{"nucleus": "²H of atom 168", "is": "a hydroxyl's H", "neighbours_(and_how_many_O_each_metal_has)": "nearest O at 0.969 and 2.69 Å; its O has Ga at 1.96 Å (4 O), In at 2.23 Å (5 O), Zn at 2.25 Å (4 O)", "C_Q_MHz": {"r²SCAN": 0.293, "LAK": 0.293, "HSE06": 0.294}, "η": {"r²SCAN": 0.07, "LAK": 0.07, "HSE06": 0.07}}, {"nucleus": "¹⁷O of atom 78", "is": "a hydroxyl's O", "neighbours_(and_how_many_O_each_metal_has)": "Ga at 1.96 Å (4 O), In at 2.23 Å (5 O), Zn at 2.25 Å (4 O); H at 0.969 Å", "from_the_defect_Å": 0.97, "in_the_perfect_film": "Ga at 1.85 Å (4 O), Zn at 1.99 Å (4 O), In at 2.07 Å (5 O)", "moved_from_there_Å": 0.26, "in_the_perfect_film_in_r²SCAN": {"C_Q_MHz": 3.8, "η": 0.72}, "C_Q_MHz": {"r²SCAN": -7.07, "LAK": -7.39, "HSE06": -7.01}, "η": {"r²SCAN": 0.58, "LAK": 0.53, "HSE06": 0.61}}, {"nucleus": "⁷¹Ga of atom 38", "is": "a metal with a share of the trapped electrons", "neighbours": "O at 1.87, 1.89 and 1.94 Å; nearest metal Ga at 2.42 Å", "from_the_defect_Å": 3.14, "in_the_perfect_film": "O at 1.81, 1.84, 1.88 and 1.90 Å; nearest metal In at 2.84 Å", "moved_from_there_Å": 0.25, "s_electrons_gained_in_r²SCAN": 0.09, "in_the_perfect_film_in_r²SCAN": {"C_Q_MHz": 15.9, "η": 0.53}, "C_Q_MHz": {"r²SCAN": 19.0, "LAK": 19.9, "HSE06": 19.8}, "η": {"r²SCAN": 0.91, "LAK": 0.96, "HSE06": 0.94}}, {"nucleus": "⁷¹Ga of atom 46", "is": "a metal with a share of the trapped electrons", "neighbours": "O at 1.83, 1.88 and 1.93 Å; nearest metal Ga at 2.42 Å", "from_the_defect_Å": 2.96, "in_the_perfect_film": "O at 1.81, 1.81, 1.85 and 1.87 Å; nearest metal Zn at 2.71 Å", "moved_from_there_Å": 0.53, "s_electrons_gained_in_r²SCAN": 0.08, "in_the_perfect_film_in_r²SCAN": {"C_Q_MHz": -18.5, "η": 0.78}, "C_Q_MHz": {"r²SCAN": 23.9, "LAK": 24.6, "HSE06": 25.0}, "η": {"r²SCAN": 0.79, "LAK": 0.84, "HSE06": 0.82}}], "other_atoms_within_4_Å": {"columns": "the atom (and its neighbours), its distance from the defect in Å, C_Q in MHz in the perfect film in r²SCAN, the same here in r²SCAN, LAK and HSE06, and η here in r²SCAN", "rows": ["Ga 33 (4 O) 2.43 15.0 27.3 27.5 28.7 0.46", "Zn 59 (4 O) 2.63 46.3 51.9 52.7 52.0 0.42", "In 6 (5 O) 2.65 209 219 216 231 0.74", "O 122 (InGaZn) 2.68 5.04 5.07 4.67 5.26 0.46", "O 77 (Ga2Zn) 2.92 -3.31 3.94 3.72 3.96 0.63", "O 157 (InGaZn, was Ga2Zn) 2.97 4.15 4.32 3.92 4.54 0.82", "O 136 (Ga2Zn) 2.97 4.33 4.78 4.40 5.01 0.67", "O 140 (InGaZn) 3.06 3.06 3.97 3.65 4.14 0.52", "O 81 (Ga2Zn) 3.10 5.17 -5.09 -4.77 -5.30 0.91", "Ga 36 (4 O) 3.25 32.2 28.3 28.2 29.3 0.75", "O 88 (InGaZn) 3.30 3.83 3.51 3.22 3.69 0.73", "O 117 (In2Ga) 3.34 5.68 5.84 5.36 6.07 0.46", "Zn 52 (4 O) 3.36 16.1 6.8 6.9 7.2 0.42", "O 144 (Ga2Zn) 3.70 -4.66 -5.31 -4.97 -5.51 0.68", "Zn 68 (4 O) 3.94 21.2 23.1 23.5 23.5 0.50", "Ga 32 (5 O) 3.94 -8.2 -8.3 -8.4 -8.7 0.59", "O 92 (InGaZn2) 3.98 1.93 1.75 -1.63 1.83 0.95", "O 86 (In2Ga) 3.99 3.37 3.87 3.58 4.02 0.72"]}, "run_times": ["r²SCAN ground state, with core levels and field gradients, in VASP, 2 runs (168 to 169 atoms): 566 to 896 s each on 16 vCPUs (AMD EPYC, Intel Xeon).", "LAK ground state, with core levels and field gradients, in VASP (169 atoms): 938 s on 16 vCPUs (Intel Xeon).", "HSE06 ground state, with core levels and field gradients, in VASP (169 atoms): 2,853 s on 16 vCPUs (Intel Xeon)."]}